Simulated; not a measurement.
{"formula": "Ca2NiSbO6", "space_group": "P2_1/m", "property": "magnetic moments under pressure", "method": {"name": "r²SCAN+U (U = 2.4 eV on Ni), from cells of slightly less and more volume with the shape and atoms relaxed, at 0 K", "program": "dft", "known_error": "In our tests of r²SCAN on three strongly magnetic metals, the net moment's fall with pressure was within 12% of the measured one in two of them, but three times too small in YFe₂, and in 29 crystals whose d ln m/d ln V was 1 or more, another meta-GGA found no magnetic order in half, and typically differed by a factor of two in the rest."}, "notes": ["The values leave out spin–orbit coupling.", "The remaining notes are on the crystal's structure and ground state.", "r²SCAN+U can choose the wrong magnetic order, or give one to a crystal that really has none."], "caution": "Some of these results are doubtful; see the notes after them.", "values": {"log_moment_slope_with_log_volume": null, "hydrostatic_bulk_modulus_GPa": null}, "structure": {"cell": {"a": 5.454, "b": 7.618, "c": 5.542, "beta": 87.85}, "sites": [["Ca", "2e", 0.0178, 0.25, 0.4381], ["Ca", "2e", 0.4936, 0.25, 0.9592], ["Ni", "2a", 0, 0, 0], ["Sb", "2d", 0.5, 0, 0.5], ["O", "2e", 0.5989, 0.25, 0.5329], ["O", "2e", 0.9134, 0.25, 0.0321], ["O", "4f", 0.2012, 0.0473, 0.7043], ["O", "4f", 0.3091, 0.0483, 0.2165]], "relaxed_in": "r²SCAN+U (U = 2.4 eV on Ni)", "starting_structure": "a calculated one from the Alexandria database"}, "ground_state": {"method": "r²SCAN+U", "program": "dft", "energy_above_hull_meV_per_atom": 58, "magnetic_order": "ferromagnetic", "kind_of_order_is_decided_in_this_method": false}, "notes_on_the_results": {"notes": ["Under pressure the cell's shape doesn't follow smoothly, so the numbers that follow may be far off, and don't count as results. With 2% less and more volume (steps of 0.02 in ln V), and the shape and atoms relaxed, in the same magnetic order, the pressure changes by +3.06 and −2.77 GPa, which is a bulk modulus of 146 GPa. Each 1% of volume changes a by 0.37%, b by 0.29% and c by 0.35%, and the angles too. The integral of the spin density's size, which is 0.19 μB per atom, changes by −3.39% when squeezed and by +3.30% when stretched, so d ln m/d ln V is 1.67. The net moment doesn't change.", "The remaining notes are on the crystal's structure and ground state.", "The magnetic order is undecided, since the lowest states are too close to rank with confidence.", "The crystal comes out as a metal with its U, which suits insulators: a U favours moments, and an order of charges or orbitals that would open a gap can be missed."]}, "run_times": {"this_property": ["r²SCAN+U relaxation in a fixed cell, 9 runs (20 atoms, 392 k-points, spin-polarised): from 51 s (1 step) to 1.9 min (4 steps) on 16 vCPUs (AMD EPYC), summing to 13 min."]}}